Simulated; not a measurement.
{"formula": "LaAgO3", "space_group": "R-3c", "property": "magnetic moments under pressure", "method": {"name": "r²SCAN, from cells of slightly less and more volume with the shape and atoms relaxed, at 0 K", "program": "dft", "known_error": "In our tests of r²SCAN on three strongly magnetic metals, the net moment's fall with pressure was within 12% of the measured one in two of them, but three times too small in YFe₂, and in 29 crystals whose d ln m/d ln V was 1 or more, another meta-GGA found no magnetic order in half, and typically differed by a factor of two in the rest."}, "notes": ["The remaining notes are on the crystal's structure and ground state.", "Without a U, r²SCAN can turn an insulating oxide or halide with moments into a metal.", "r²SCAN can give a metal moments that are too large, or that the real one lacks, and can choose the wrong order."], "caution": "Some of these results are doubtful; see the notes after them.", "values": {"log_moment_slope_with_log_volume": 7.19, "hydrostatic_bulk_modulus_GPa": 148}, "structure": {"cell": {"a": 5.878, "c": 13.51}, "sites": [["Ag", "6b", 0, 0, 0], ["La", "6a", 0, 0, 0.25], ["O", "18e", 0.4049, 0, 0.25]], "relaxed_in": "r²SCAN", "starting_structure": "a calculated one from the Materials Project"}, "ground_state": {"method": "r²SCAN", "program": "dft", "energy_above_hull_meV_per_atom": 121, "magnetic_order": "antiferromagnetic", "kind_of_order_is_decided_in_this_method": false}, "notes_on_the_results": {"notes": ["With 2% less and more volume (steps of 0.02 in ln V), and the shape and atoms relaxed, in the same magnetic order, the pressure changes by +3.10 and −2.80 GPa, which is a bulk modulus of 148 GPa. Each 1% of volume changes a by 0.24% and c by 0.53%.", "The integral of the spin density's size, which is 0.05 μB per atom, changes by −15.36% when squeezed and by +13.40% when stretched, so d ln m/d ln V is 7.19.", "Its elastic constants didn't settle whether the structure is mechanically stable, and these results are for it with its symmetry kept.", "The remaining notes are on the crystal's structure and ground state.", "The crystal's relaxation began in space group R3c with 10 atoms in the primitive cell, and ended within 0.03 Å of the higher symmetry of space group R-3c.", "The crystal lies 121 meV per atom above another structure of this formula, one built by analogy with a form of LaAuO₃, in space group Pbcm.", "The magnetic order is undecided, since the lowest states are too close to rank with confidence."]}, "run_times": {"this_property": ["r²SCAN relaxation in a fixed cell, 5 runs (10 atoms, 9×9×9 k-mesh, spin-polarised): from 32 s (2 steps) to 57 s (3 steps) on 16 vCPUs (AMD EPYC), summing to 3.5 min."]}}